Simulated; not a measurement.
{"formula": "Rb2RuBr4Cl2", "space_group": "C2/m", "property": "effective masses", "method": {"name": "r²SCAN+rVV10 without spin–orbit coupling or phonons, as the bare bands' conductivity masses, averaged over each edge's carriers at 300 K", "program": "The DFT code and BoltzTraP2 26.3.1"}, "notes": ["A carrier's mass is the harmonic mean over directions.", "The distance to the next band is the least at one k-point, among the states within 0.1 eV of the edge.", "The moments are held in their order, which a real crystal may have lost at 300 K. Another order, even of nearly the same energy, can halve or double a heavy mass.", "Values are capped at 50 mₑ. A heavier mass is only rough, and the interpolation's noise can make it far too light.", "The remaining notes are on the crystal's structure and ground state.", "Without a U, the gap in r²SCAN+rVV10 of a compound with moments on an open d shell can be several times too narrow.", "r²SCAN+rVV10 can choose the wrong magnetic order, or give one to a crystal that really has none."], "caution": "Some of these results are doubtful; see the notes after them.", "structure": {"cell": {"a": 12.235, "b": 7.247, "c": 6.101, "beta": 100.61}, "sites": [["Rb", "4i", 0.3515, 0, 0.2254], ["Ru", "2a", 0, 0, 0], ["Br", "8j", 0.104, 0.2454, 0.2464], ["Cl", "4i", 0.1363, 0, 0.7876]], "relaxed_in": "r²SCAN+rVV10", "starting_structure": "a calculated one from the Alexandria database"}, "values": {"electron_mass_mₑ": 15, "electron_masses_by_direction_mₑ": {"along b": 11, "at 14° from [10−1]": 13, "at 23° from [101]": 32}, "electron_density_of_states_mass_mₑ": 9.2, "effective_density_of_conduction_states_at_300_K_per_cm3": 7e+20, "distance_to_the_next_conduction_band_of_its_spin_eV": 0.0, "hole_mass_mₑ": 4.9, "hole_masses_by_direction_mₑ": {"along b": 1.7, "at 22° from [101]": 36, "at 15° from [10−1]": "over 50"}, "hole_density_of_states_mass_mₑ": 9.0, "effective_density_of_valence_states_at_300_K_per_cm3": 6.8e+20, "distance_to_the_next_valence_band_of_its_spin_eV": 0.46}, "ground_state": {"method": "r²SCAN+rVV10", "program": "dft", "energy_above_hull_meV_per_atom": 33, "magnetic_order": "antiferromagnetic"}, "notes_on_the_results": {"notes": ["Holes: 1.71 mₑ along b, 36.3 at 22° from [101] and 1800 at 15° from [10−1], with a harmonic mean of 4.90. Their density-of-states mass, with all bands and valleys, is 8.99 mₑ. At the edge's own wavevector, the next band of its spin lies 0.48 eV lower. Among the states within 0.1 eV of the edge, that vertical distance falls to about 0.46 eV.", "The gap of these bands, 0.45 eV, is well under HSE06's, 1.73, so their edges may be other states than the real ones, or have other shapes.", "The magnetic cell is twice as large as the crystal's primitive cell. That folds the bands, so the next band can be the same one, brought from another wavevector.", "The remaining notes are on the crystal's structure and ground state.", "The ground state leaves out spin–orbit coupling, which is strong on Ru, and can change or remove the moments, and with them the order and any gap."], "on_the_method": {"known_error": "We have no test on magnets or on bands as narrow as its electrons' and holes', whose masses depend strongly on the functional, and whose real carriers often hop as small polarons."}}, "run_times": {"this_property": ["r²SCAN+rVV10 single point with band energies, 6 runs (18 atoms, 72 k-points, spin-polarised): from 21 s (bands at 35 k-points) to 2.3 min (bands at 320 k-points) on 16 vCPUs (Intel Xeon), summing to 6.9 min.", "BoltzTraP2, band interpolation and Boltzmann transport (18 atoms, 8 bands, 308 irreducible k-points): 4 s on 4 vCPUs (Intel Xeon).", "Together these used 1.8 vCPU-hours."]}}